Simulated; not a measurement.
{"series": "The superlattice intrinsic stacking fault on (1 1 1), with a shift of 1/3[-1 -1 2] in L1₂ Al3Sc, by biaxial strain", "what_changes": "the biaxial strain", "about": "These values are gathered from the members' own records, and the series may have further members that aren't given here. A pair of members is compared in the methods that have both. The methods disagree on it if two put it in opposite orders, each by more than any stated margin, and it's otherwise too close to tell if one is within that margin. Signs are counted likewise. A percentage is null where the mean size is within the margin. Agreement between methods doesn't show that they're right.", "quantities": [{"quantity": "the fault's energy, in mJ/m²", "methods_and_checks": [{"for": ["−2% of biaxial strain", "+2% of biaxial strain"], "about": "r²SCAN relaxed a member in the DFT code, with plane waves and PAW, and any other functional is a single point on that structure, scaled to its own volume but for HSE06 and TASK. The strain lies in the fault's plane, and the crystal is free along the normal. This method missed its check against measurements. On 15 faults in eight ordered metals the median error was 41% (57 mJ/m²), 13 were too high, seven of them twofold or more, and only 52 of 75 pairs were in the right order. The effect of strain or of carriers hasn't been checked against measurements."}, {"for": ["none"], "about": "r²SCAN relaxed a member in the DFT code, with plane waves and PAW, and any other functional is a single point on that structure, scaled to its own volume but for HSE06 and TASK. This method missed its check against measurements. On 15 faults in eight ordered metals the median error was 41% (57 mJ/m²), 13 were too high, seven of them twofold or more, and only 52 of 75 pairs were in the right order."}], "members": [{"member": "−2% of biaxial strain", "r2SCAN": 279.0, "PBEsol": 279.0, "RPBE": 247.0, "LDA": 302.0}, {"member": "none", "r2SCAN": 224.0, "PBEsol": 234.0, "RPBE": 197.0, "LDA": 259.0}, {"member": "+2% of biaxial strain", "r2SCAN": 141.0, "PBEsol": 167.0, "RPBE": 125.0, "LDA": 192.0}], "agreement": {"margin": 2.0, "all methods": {"on_each_member's_sign": {"agree": 3, "disagree": 0}, "on_each_pair's_order": {"agree": 3, "disagree": 0}}, "PBEsol against r2SCAN": {"on_each_member's_sign": {"agree": 3, "disagree": 0}, "on_each_pair's_order": {"agree": 3, "disagree": 0}, "mean_difference": 12.0, "mean_absolute_difference_as_percent_of_the_mean_size": 5.6, "mean_absolute_difference_in_changes_between_members_as_percent_of_their_mean_size": 18.8}, "RPBE against r2SCAN": {"on_each_member's_sign": {"agree": 3, "disagree": 0}, "on_each_pair's_order": {"agree": 3, "disagree": 0}, "mean_difference": -25.0, "mean_absolute_difference_as_percent_of_the_mean_size": 11.6, "mean_absolute_difference_in_changes_between_members_as_percent_of_their_mean_size": 11.6}, "LDA against r2SCAN": {"on_each_member's_sign": {"agree": 3, "disagree": 0}, "on_each_pair's_order": {"agree": 3, "disagree": 0}, "mean_difference": 36.3, "mean_absolute_difference_as_percent_of_the_mean_size": 16.9, "mean_absolute_difference_in_changes_between_members_as_percent_of_their_mean_size": 20.3}}}]}